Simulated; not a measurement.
{"formula": "Sr3Al3TaSi2O14", "space_group": "P321", "property": "quasiparticle band gap", "method": {"name": "G₀W₀ from r²SCAN, without phonons or spin–orbit coupling, but for the values that name the coupling", "program": "dft", "known_error": "In our tests on 47 oxides of early transition metals, G₀W₀ from r²SCAN was nearly always too wide: by 0.3 eV on average against ten band gaps, and by 1.2 against 37 edges of absorption. With Ti, V or Cr that is probably partly because our basis is incomplete."}, "notes": ["Those differ slightly, which adds to the error of any difference between the runs, and can by itself fail a check.", "For the gap with spin–orbit coupling, each band edge is moved as the coupling moves it in r²SCAN.", "Excitons absorb light below this gap: by some tens of meV in a covalent semiconductor, by up to several tenths of an eV in an oxide, and by 1 to 4 eV where molecular ions or separate groups, such as NO₂⁻ or VO₄³⁻, hold them.", "The DFT code gives the quasiparticle levels, and our own scripts extrapolate them in plane waves and k-points and interpolate them onto a denser mesh of k-points."], "caution": "Some of these results are doubtful; see the notes after them.", "values": {"band_gap_eV": 7.53, "gap_type": "indirect, but nearly direct", "valence_top_at": "M", "conduction_bottom_at": "Γ", "least_direct_gap_eV": 7.58, "least_direct_gap_at": "Γ", "numerical_error_eV": 0.08, "quasiparticle_weight_at_valence_top": 0.78, "quasiparticle_weight_at_conduction_bottom": 0.83, "gap_between_the_same_states_in_r²SCAN_eV": 5.29, "gap_between_the_same_states_with_bare_exchange_eV": 15.8, "band_gap_with_spin_orbit_eV": 7.48, "least_direct_gap_with_spin_orbit_eV": 7.53}, "structure": {"cell": {"a": 8.234, "c": 5.006}, "sites": [["Sr", "3e", 0.4263, 0, 0], ["Al", "3f", 0.742, 0, 0.5], ["Ta", "1a", 0, 0, 0], ["Si", "2d", "1/3", "2/3", 0.4711], ["O", "2d", "1/3", "2/3", 0.79], ["O", "6g", 0.1032, 0.2231, 0.7638], ["O", "6g", 0.1651, 0.694, 0.3415]], "relaxed_in": "r²SCAN", "starting_structure": "a calculated one from the Materials Cloud three-dimensional crystals database, as copied in the data set Massive Atomic Diversity"}, "ground_state": {"method": "r²SCAN", "program": "dft", "energy_above_hull_meV_per_atom": 0, "band_gap_eV": 5.29, "band_gap_with_spin_orbit_eV": 5.23, "magnetic_order": "none"}, "notes_on_the_results": {"notes": ["Other k-points, in another valley or along a flat band, lie so near an edge in energy that whether the gap is direct is too close to tell. Taken at face value, the valence band is about as high at K as at M.", "In r²SCAN the valence-band top is at K, where G₀W₀'s band is too near its own top to tell which is higher.", "On 18 k-points, with the screening and the empty bands cut off at 100 eV, G₀W₀'s gap is an unconverged 7.23 eV. Extrapolating the mesh, from 12 and 18 points, changes that by −0.03 eV. Extrapolating the basis, by runs with harder PAW files and cutoffs of up to 260 eV on a coarser mesh, and by a remainder that is fitted to higher cutoffs in small cells, changes it by +0.34 eV. The numerical error is about ±0.08 eV, mostly from the basis.", "Leaving out phonons usually makes so wide a gap wider than the real one, but G₀W₀ itself can fall short here, and the two errors then partly cancel: against measured gaps with the phonons' narrowing removed, G₀W₀ from r²SCAN was 0.3 eV too narrow in MgO and 0.9 in LiF."]}, "run_times": {"this_property": ["G₀W₀@r²SCAN quasiparticle energies with their ground state, 3 runs (23 atoms, 739 bands, 100 eV screening cutoff): from 14 s (2 k-points) to 92 s (18 k-points) on 4 vCPUs (AMD EPYC), summing to 2.6 min.", "G₀W₀@r²SCAN quasiparticle energies with their ground state, 2 runs (23 atoms, 2 k-points): 2.3 min (809 bands, 105 eV screening cutoff) and 6.5 min (1,506 bands, 165 eV screening cutoff) on 4 vCPUs (AMD EPYC).", "G₀W₀@r²SCAN quasiparticle energies with their ground state (23 atoms, 2 k-points, 2,889 bands, 260 eV screening cutoff): 7.9 min on 16 vCPUs (AMD EPYC).", "r²SCAN single point with band energies, 2 runs (23 atoms, 36 k-points): 12 s (bands at 1 k-point) and 20 s (bands at 6 k-points) on 4 vCPUs (AMD EPYC).", "r²SCAN+SOC single point with band energies (23 atoms, 36 k-points, with a search for the band edges over many further k-points): 33 s on 16 vCPUs (AMD EPYC).", "Together these used 3.0 vCPU-hours."]}}